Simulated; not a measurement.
{"formula": "Sc3Ru2Cd", "space_group": "P4/mmm", "property": "optical response and colour of a metal", "method": {"name": "r²SCAN", "program": "our DFT code", "known_error": "In our tests on 21 metals, its reflectance near 633 nm missed the measured one by 4 percentage points in the median, but by 19 to 28 in copper, TiN and AuAl₂, and in an earlier test by 38 in VN."}, "notes": ["The spectrum is that of independent particles, without local fields or spin–orbit coupling. The free electrons' damping isn't calculated, but taken as 0.1 eV. The transitions between bands are smeared by 0.1 eV, and their lifetimes, which would smooth peaks and dips, are left out.", "A reflectance is a flat surface's at normal incidence, and the colour is that of its mirror reflection in daylight. They and ε are means over polarisations. The film is free-standing and has that mean ε, and the sunlight is AM1.5G. The sphere is far smaller than the wavelength, and a value for a range is a mean over photon energy. The dip is the lowest clear local minimum from 390 to 750 nm, and its place is only rough.", "The lowest plasmon is taken as the first energy at which ε₁ rises through zero with an ε₂ under 2, or under 5 if that zero is sharp. The strongest peak of energy loss can lie far higher. Over 8 eV ε₁ often grazes zero, so the plasmon can be many eV wide, and another zero could have counted. Its energy hasn't been tested against measurement."], "values": {"unscreened_plasma_energy_of_free_electrons_eV": 5.28, "least_unscreened_plasma_energy_over_polarisations_eV": 5.11, "polarisation_of_plasmon_and_onset": "none, as they are those of the mean ε", "lowest_plasmon_eV": 11.97, "interband_onset_eV": null, "reflectance_percent": {"450 nm": 43, "550 nm": 44, "633 nm": 45, "650 nm": 45}, "permittivity_at_633_nm": {"ε1": 2.3, "ε2": 13}, "dip_in_reflectance": {"wavelength_nm": 420, "reflectance_percent": 40}, "interband_ε2": {"0.5 eV": 69, "0.75 eV": 25, "1 eV": 12, "1.25 eV": 13, "1.5 eV": 13, "2 eV": 12, "3 eV": 11, "5 eV": 10}, "colour_CIELAB": {"L*": 72, "a*": 0, "b*": 1, "C*": 1}, "sunlight_absorbed_by_an_opaque_piece_percent": 44, "daylight_through_a_10_nm_film_percent": 32, "width_of_hyperbolic_range_eV": 0.0, "absorption_of_a_small_sphere_in_water_um2_per_um3": {"400 to 700 nm": 16, "700 to 1350 nm": 8.5}, "mean_interband_ε2_from_800_to_2500_nm": 22}, "structure": {"cell": {"a": 3.247, "c": 10.355}, "sites": [["Sc", "1a", 0, 0, 0], ["Sc", "2g", 0, 0, 0.2977], ["Ru", "2h", 0.5, 0.5, 0.1574], ["Cd", "1d", 0.5, 0.5, 0.5]], "relaxed_in": "r²SCAN", "starting_structure": "a calculated one, made by putting other elements into a structure from the Materials Project or the Crystallography Open Database and relaxing it with the learned potential PET-OMat"}, "ground_state": {"method": "r²SCAN", "program": "our DFT code", "energy_above_hull_meV_per_atom": 0, "magnetic_order": "none"}, "repeats": [{"of": "a metal's optical spectrum", "report": ["Where the record gives no value, any figure that this repeat has for it isn't a value either.", "Optical spectrum by independent particles, in VASP with r²SCAN, on the structure that r²SCAN relaxed in our DFT code, without local fields or spin–orbit coupling. It takes from our DFT code what the highest bands add to ε₁. The free electrons' damping isn't calculated, but taken as 0.1 eV. VASP smears the transitions by 0.22 eV, against 0.1 in our DFT code, so more of the lowest ones' absorption can show at 0.5 eV.", "The free electrons' plasma energy is 4.87 eV (4.9 across c and 4.8 along c). The mean ε₁ first rises through zero at 1.72 eV, but with an ε₂ of 13 that is too damped to count as a plasmon. The lowest zero that is sharp, or has little loss, is the plasmon at 12.09 eV.", "The transitions between bands give a mean ε₂ of 68 at 0.5 eV, 17 at 1 eV, 13 at 2 eV, 12 at 3 eV and 11 at 5 eV. Up to 8 eV, it has a peak of 18 at 3.9 eV. It is already over 1 at 0.3 eV, the lowest energy that is looked at, so no onset is given. A clear window, in which it stays under 1 just above the plasmon, is looked for only where the plasmon lies under 5 eV.", "At 633 nm (1.96 eV) the mean ε is 2.4 + 13i, which carries no surface plasmon at this wavelength, so that the quality −ε₁/ε₂ counts as 0, and a flat surface reflects 45%, as a mean over polarisations. By axis, ε is 4.4 + 14i across c and −1.6 + 12i along c. By axis it reflects 43% across c and 48% along c, a contrast of 4 points by the unrounded values.", "It reflects 42% at 450 nm, 44% at 550 nm and 45% at 650 nm, with a dip to 40% at 412 nm. In daylight that is a lightness L* of 72, with a* = 0 (red is positive and green negative) and b* = 2 (yellow is positive and blue negative), for a chroma of 2.", "An opaque piece absorbs 44% of sunlight (AM1.5G), and a free film 10 nm thick, with its ε averaged over directions, would pass 32% of daylight.", "A sphere of it in water, far smaller than the wavelength, has a cross-section for absorption, in μm² for each μm³, of 16 from 400 to 700 nm and 8.1 from 700 to 1350 nm, as means over photon energy. It has no strong, clear peak between 0.5 and 5 eV, but rises to 48 by 5 eV. The sphere's plasmon needs ε₁ near −3.5 and a small ε₂.", "From 800 to 2500 nm the transitions between bands give a mean ε₂ of 24. Within that range their ε₂ is 68 at 0.5 eV, 30 at 0.75 eV, 17 at 1 eV, 14 at 1.25 eV and 13 at 1.5 eV.", "From 1.61 eV to 2.25 eV, ε₁ is negative for one polarisation and positive for another. But to count as hyperbolic it has to be larger in size than ε₂ in both, and no such range is 0.05 eV wide. Within that stretch it comes nearest at 1.80 eV, where ε is 2.6 + 14i across c and −2.1 + 11i along c.", "These values are from the mean of the spectra on several k-meshes, whose plasma energies are 4.8, 4.9 and 4.9 eV."]}], "notes_on_the_results": {"notes": ["The free electrons' plasma energy is 5.28 eV (5.1 across c and 5.6 along c). The mean ε₁ first rises through zero at 1.69 eV, but with an ε₂ of 13 that is too damped to count as a plasmon. The lowest zero that is sharp, or has little loss, is the plasmon at 11.97 eV.", "Up to 8 eV, the mean ε₂ of the transitions between bands has a local peak of 19 at 3.8 eV. It is already over 1 at 0.3 eV, the lowest energy that is looked at, so no onset is given. A clear window, in which it stays under 1 just above the plasmon, is looked for only where the plasmon lies under 5 eV.", "At 633 nm, by axis, ε is 4.5 + 13i across c and −2.2 + 12i along c. Depending on the polarisation, it reflects 43% across c and 49% along c, a contrast of 7 points by the unrounded values.", "The absorption of a small sphere of it in water has no strong, clear peak between 0.5 and 5 eV, but rises to 48 μm² per μm³ by 5 eV. The sphere's plasmon needs ε₁ near −3.5 and a small ε₂.", "From 1.63 eV to 2.21 eV, ε₁ is negative for one polarisation and positive for another. But to count as hyperbolic it has to be larger in size than ε₂ in both, and no such range is 0.05 eV wide. Within that stretch it comes nearest at 1.96 eV, where ε is 4.6 + 13i across c and −2.2 + 12i along c."]}, "run_times": {"this_property": ["Our DFT code, r²SCAN single point with independent-particle optics (6 atoms, 588 k-points, 147-point k-mesh for the optics, 102 bands, k·p interpolation between the k-points): 57 s on 4 vCPUs (Intel Xeon)."]}}